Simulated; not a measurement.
{"formula": "Rb2PaBr4Cl2", "space_group": "C2/m", "property": "magnetic ground state among collinear orders", "method": {"name": "r²SCAN+rVV10", "program": "dft", "known_error": "On compounds of Ce, Yb and the actinides in our tests, it told rightly whether a magnet has a net moment or is an antiferromagnet in 29 of 41, and gave moments to 30 of 43 that have no magnetic order. Its competing phases and elements may have used any of our builds. Put on one zero, their energies agreed within 0.13 meV per atom in nine of ten, but about one magnetic run in fifty ended in another state."}, "notes": ["The moments are spins alone, and a site's is that within a sphere whose radius is about 0.4 of its atom's shortest bond.", "The values with spin–orbit coupling rest on a further run, with no atom moved and the spins started along c. All the others leave it out.", "Few compounds of Pa have been made, so a missing competing phase is likelier than usual.", "A partly filled 5f shell has several states in r²SCAN, and a calculation can end in one that is up to 0.1 eV per atom above the lowest, with another gap and another ranking of the magnetic orders.", "The moments on protactinium are the spins alone, without the orbital moment, which opposes the spin and is usually as large or larger. The real moments on protactinium, and their order, may be quite different, or they may vanish.", "r²SCAN puts the filled 5f levels of protactinium too high and the empty ones too low, so the real gap may be much wider than r²SCAN's, as it was by 1.5 to 2 eV in our tests of three dioxides.", "With spin–orbit coupling a gap in r²SCAN+rVV10 is usually too narrow, so it needn't be nearer the real one than the gap without."], "caution": "Some of these results are doubtful; see the notes after them.", "structure": {"cell": {"a": 12.766, "b": 7.732, "c": 6.19, "beta": 95.55}, "sites": [["Rb", "4i", 0.3401, 0, 0.7221], ["Pa", "2a", 0, 0, 0], ["Br", "8j", 0.0999, 0.261, 0.7802], ["Cl", "4i", 0.1596, 0, 0.2971]], "relaxed_in": "r²SCAN+rVV10", "starting_structure": "a calculated one from the Alexandria database"}, "values": {"magnetic_order": "ferromagnetic", "kind_of_order_is_decided_in_this_method": false, "net_moment_μB_per_formula_unit": 1.0, "magnetisation_T": 0.038, "site_moments_μB": {"Pa": 0.92}, "with_spin_orbit": {"sizes_of_spin_moments_μB": {"Pa": 0.85}, "net_spin_moment_μB_per_formula_unit": 0.94}, "without_it_on_the_same_k_points": {"sizes_of_spin_moments_μB": {"Pa": 0.92}, "net_spin_moment_μB_per_formula_unit": 1.0}, "list_of_orders": [{"order": "spins opposed in all of the Pa–Pa pairs at 6.19 Å and half at 7.46 Å", "energy_meV_per_magnetic_atom": -0.2}, {"order": "spins opposed in none of the Pa–Pa pairs at 6.19 Å and half at 7.46 Å", "energy_meV_per_magnetic_atom": -0.1}, {"order": "spins opposed in all of the Pa–Pa pairs at 6.19 Å and all at 7.46 Å", "energy_meV_per_magnetic_atom": -0.1}, {"order": "spins opposed in none of the Pa–Pa pairs at 6.19 Å and all at 7.46 Å", "energy_meV_per_magnetic_atom": -0.1}, {"order": "parallel spins", "energy_meV_per_magnetic_atom": 0}]}, "ground_state": {"method": "r²SCAN+rVV10", "program": "dft", "energy_above_hull_meV_per_atom": 0}, "notes_on_the_results": {"notes": ["By their coarse meshes of k-points, the list's energies can be several meV off.", "The lowest orders that were compared lie within 1 meV per magnetic atom of each other, so in this method the crystal would order only below about 10 K, if at all, unless other pairs of spins couple more strongly.", "The magnetic order is undecided, since the lowest states are too close to rank with confidence. One of them has opposed spins and no net moment, and the values are for another.", "No state is clearly lower than this one, of those found from 11 collinear starts. The list's distances and energies, per Pa, are from rougher runs with fewer k-points, on the structure relaxed from parallel spins. With the full k-points, and relaxed only where that promised a gain, the best other state lies 0.2 meV per Pa lower. That is so slight that parallel spins are shown by convention. The gap depends on the order: in r²SCAN+rVV10 and on the same k-points, another state, with opposed spins and no net moment, has a gap that is 0.06 eV wider. The list leaves out further states, from 0.0 up."]}}